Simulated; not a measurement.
{"formula": "Rb3Ta(O2)4", "space_group": "I-42m", "property": "Seebeck coefficient against doping and temperature", "of": {"carriers": "electrons"}, "method": {"name": "Boltzmann equation at a constant relaxation time, on HSE06's bands with spin–orbit coupling", "program": "The DFT code and BoltzTraP2 26.3.1", "known_error": "In our only tests with gaps over 1 eV in r²SCAN, on three oxides and TiCoSb, whose gaps reach 2.2 eV, it fell short of all 14 measured coefficients, typically by a third. Our tests had bands that were fitted to HSE06's levels at fewer k-points."}, "notes": ["Each mass is that of one parabolic band with as many electrons and the same conductivity or Seebeck coefficient.", "The values without an axis are for grains of all orientations side by side.", "While one sign of carrier conducts, the coefficient depends on how the relaxation time changes with energy, and not on its length. The second set of values has scattering in proportion to the density of states, which in doped crystals missed measurements by more, nearly always falling short, and sometimes had the wrong sign.", "Doping only moves the Fermi level in the static crystal's bands, which is crude at 10²¹ per cm³. Phonon drag and polarons are left out, and whether the crystal can be so doped or so heated isn't calculated.", "The remaining notes are on the crystal's structure and ground state.", "In a wide-gap oxide of Ti, V, Nb, Ta, Mo or W, the gap in r²SCAN is typically 0 to 15% below the measured edge of absorption, by our tests."], "caution": "Some of these results are doubtful; see the notes after them.", "values": {"net_doping_per_cm3": [1e+18, 1e+19, 1e+20, 1e+21], "seebeck_coefficient_microvolt_per_K": {"300 K": [-585, -388, -210, -93], "600 K": [-716, -518, -324, -154], "900 K": [-776, -578, -381, -194]}, "seebeck_coefficient_with_scattering_by_density_of_states_microvolt_per_K": {"300 K": [-504, -307, -125, -34], "600 K": [-615, -418, -226, -72], "900 K": [-689, -491, -296, -121]}, "seebeck_coefficient_by_axis_microvolt_per_K": {"a": {"300 K": [-582, -385, -204, -79], "600 K": [-697, -499, -305, -133], "900 K": [-753, -555, -358, -169]}, "c": {"300 K": [-594, -399, -229, -122], "600 K": [-758, -560, -367, -190], "900 K": [-817, -619, -422, -230]}}, "conductivity_over_relaxation_time_1e18_per_ohm_m_s": {"300 K": [0.015, 0.15, 1.5, 13], "600 K": [0.012, 0.12, 1.2, 11], "900 K": [0.0095, 0.095, 0.94, 8.4]}, "conductivity_over_relaxation_time_by_axis_1e18_per_ohm_m_s": {"a": {"300 K": [0.017, 0.17, 1.7, 13], "600 K": [0.013, 0.13, 1.3, 10], "900 K": [0.009, 0.09, 0.88, 7.4]}, "c": {"300 K": [0.011, 0.11, 1.0, 13], "600 K": [0.011, 0.11, 1.1, 12], "900 K": [0.011, 0.11, 1.1, 10]}}, "fermi_level_above_the_conduction_band_bottom_eV": {"300 K": [-0.11, -0.05, 0.02, 0.14], "600 K": [-0.29, -0.17, -0.04, 0.11], "900 K": [-0.5, -0.32, -0.14, 0.05]}, "conductivity_mass_in_electron_masses": {"300 K": [1.9, 1.9, 1.9, 2.2], "600 K": [2.3, 2.3, 2.3, 2.6], "900 K": [3.0, 3.0, 3.0, 3.4]}, "seebeck_mass_in_electron_masses": {"300 K": [2.0, 2.0, 2.3, 3.3], "600 K": [2.8, 2.8, 2.9, 3.2], "900 K": [3.0, 3.0, 3.0, 3.0]}, "highest_power_factor_over_relaxation_time_1e10_W_per_m_K2_s": {"300 K": 11, "600 K": 25, "900 K": 32}, "doping_at_that_power_factor_per_cm3": {"300 K": 9e+20, "600 K": 1e+21, "900 K": 1e+21}, "seebeck_coefficient_at_that_power_factor_microvolt_per_K": {"300 K": -99, "600 K": -154, "900 K": -194}, "with_a_coefficient_of_at_least_100_microvolt_per_K": {"highest_power_factor_over_relaxation_time_1e10_W_per_m_K2_s": {"300 K": 11}, "doping_at_that_power_factor_per_cm3": {"300 K": 9e+20}, "seebeck_coefficient_at_that_power_factor_microvolt_per_K": {"300 K": -100}}, "gap_of_these_bands_eV": 5.45}, "structure": {"cell": {"a": 7.096, "c": 7.977}, "sites": [["Rb", "2a", 0, 0, 0], ["Rb", "4d", 0, 0.5, 0.25], ["Ta", "2b", 0, 0, 0.5], ["O", "8i", 0.135, 0.135, 0.3153], ["O", "8i", 0.2045, 0.2045, 0.4809]], "relaxed_in": "r²SCAN", "starting_structure": "a calculated one from the Materials Project"}, "ground_state": {"method": "r²SCAN", "program": "dft", "energy_above_hull_meV_per_atom": 96, "magnetic_order": "none"}, "notes_on_the_results": {"notes": ["HSE06's levels were calculated at every k-point. A rough fit to them, from r²SCAN's bands, served only to choose the first of those k-points.", "The bands have a gap of 5.45 eV, against a gap of 3.92 eV in r²SCAN with spin–orbit coupling.", "Within 0.3 eV of their bottom, the conduction bands have minima at the zone-boundary point k = (0, 0, 1) (one valley) and at a point near k = (0, 0, 0.69) (2 valleys, 0.11 eV higher). Here k is in the reciprocal axes of the conventional cell. Valleys with a barrier of under 15 meV between them count as one. Where two bands cross, the interpolation can make the crossing look like a valley.", "The sums count the calculated bands' states within 1.2 eV of the band edges, with BoltzTraP2's limit on the Fermi function's argument (fd._FD_XMAX) set to 60. For the second set, our script finds the mean squared velocity at each energy in bins of 0.005 meV, on up to eight randomly shifted k-meshes.", "BoltzTraP2 interpolated the bands from 59 k-points that symmetry leaves distinct, and misses further points near the edges by about 1 meV. As a check, the sums were repeated with those further points in the interpolation, with other random shifts. That changes the given tables of Seebeck coefficients and conductivities by 7% or less, with a coefficient's size taken as at least 86 μV/K and at most 500.", "The highest power factor is sought among the dopings of 10¹⁷ to 10²¹ per cm³ that give the coefficient the carriers' own sign, and leave the Fermi level within 0.5 eV of the gap. At 600 and 900 K it is still rising at one of those limits. At 300 K its coefficient is under 100 μV/K in size, so the carriers' own conduction of heat would leave a poor thermoelectric."]}, "run_times": {"this_property": ["r²SCAN+SOC single point with band energies, 7 runs (12 atoms, 75 k-points): from 5 s (bands at 6 k-points) to 25 s (bands at 67 k-points) on 16 vCPUs, summing to 91 s.", "Gaussian-process model of a hybrid's correction to the bands, 5 runs: 2 to 4 s each on 4 vCPUs (AMD EPYC), summing to 14 s.", "HSE06+SOC single point with band energies, 4 runs (12 atoms, 3×3×3 k-mesh, light settings): from 83 s to 2.8 min (both of those: bands at 14 k-points) on 16 vCPUs (Intel Xeon), summing to 8.1 min.", "HSE06+SOC single point with band energies, 2 runs (12 atoms, 3×3×3 k-mesh, light settings): 18 min (bands at 110 k-points) and 36 min (bands at 109 k-points) on 16 vCPUs (Intel Xeon).", "BoltzTraP2, band interpolation and Boltzmann transport, 2 runs (12 atoms, 20 bands): 32 s (59 irreducible k-points) and 33 s (99 irreducible k-points) on 4 vCPUs (AMD EPYC).", "BoltzTraP2, band interpolation and search for valleys (12 atoms, 20 bands, 59 irreducible k-points): 4 s on 4 vCPUs (AMD EPYC).", "Together these used 17 vCPU-hours."]}}